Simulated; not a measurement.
{"formula": "MgTa2S4", "space_group": "Imm2", "property": "surface energy and band edges", "of": {"face": "(0 1 0)", "termination": "half a plane of Mg, with 2 S at 1.77 Å beneath it as cut"}, "method": {"name": "r²SCAN on a slab, with HSE06 for the band edges that are marked so", "program": "dft", "known_error": "In our tests on ten faces, ionisation energies were on average 0.4 eV off in HSE06 and 0.8 in r²SCAN, and up to 1.1 and 1.7 too low (MgO), and seven faces' affinities 0.3 and 0.4 eV off on average, and up to 0.9 and 1.2; the surface energy is untested."}, "notes": ["The band edges given are the crystal's own.", "The surface stress is rough: in our test on one face of a metal, it went from 0.8 to 1.9 N/m with the mesh and the thickness.", "The cut leaves half of one plane on each side, and a face that ends in a whole plane can have very different values.", "The cut breaks 15.6 Mg–S (2.56 to 2.62 Å) bonds per nm², for the two new faces together.", "The slab is bare and stoichiometric. A learned potential (PET-OMat) chose its cut and starting positions, from which r²SCAN relaxed it, with its middle held. A reconstruction may have been missed.", "The values leave out spin–orbit coupling.", "The remaining notes are on the crystal's structure and ground state.", "The crystal lies 50 meV per atom above another structure of this formula, one from our own calculations in space group Pnnm."], "caution": "Some of these results are doubtful; see the notes after them.", "values": {"surface_energy_J_per_m2": 0.77, "ionisation_energy_eV": 3.94, "electron_affinity_eV": 3.65, "ionisation_energy_hse06_eV": 3.98, "electron_affinity_hse06_eV": 3.46, "work_function_eV": 4.26, "gap_at_face_eV": 0.0, "tensile_surface_stress_averaged_over_directions_N_per_m": -0.5, "outer_atoms_move_out_from_slab_middle_A": {"Mg": -0.17}}, "structure": {"cell": {"a": 3.345, "b": 13.377, "c": 5.734}, "sites": [["Mg", "2a", 0, 0, 0], ["Ta", "4d", 0, 0.2522, 0.0098], ["S", "4d", 0, 0.1326, 0.677], ["S", "4d", 0, 0.3687, 0.674]], "relaxed_in": "r²SCAN", "starting_structure": "a calculated one, made by putting other elements into a structure from the Materials Project or the Crystallography Open Database and relaxing it with the learned potential PET-OMat", "slab": {"atoms": 42, "thickness_A": 20.1, "surface_cell": {"a": 3.35, "b": 11.47, "gamma": 90.0}}}, "ground_state": {"method": "r²SCAN", "program": "dft", "energy_above_hull_meV_per_atom": 50, "magnetic_order": "none"}, "notes_on_the_results": {"notes": ["The face has states of its own at the Fermi level. Moments or a larger reconstruction could open a gap and lower the energy.", "In the slab's middle the Fermi level lies 0.3 eV under the crystal's gap. In a thick crystal, charge would pass between the face and the inside and bend the bands, so the ionisation energy and the affinity may be too low by about as much.", "HSE06 was run on a mesh that is coarse for a slab with no gap, so its band edges are less sure.", "Another cut of this face gives 0.85 J/m², as the mean of its two sides.", "The remaining notes are on the crystal's structure and ground state.", "In r²SCAN, a gap as narrow as this crystal's is often half the real one, or less."]}, "run_times": {"this_property": ["The learned potential PET-OMat, first guess at the structure, which DFT may not use (7 atoms): 10 s on 4 vCPUs (AMD EPYC).", "The learned potential PET-OMat, screening and relaxations of candidate slabs, 3 runs (at most 128 atoms): from 80 s (1 face) to 4.8 min (14 faces) on 16 vCPUs, summing to 8.0 min.", "r²SCAN single point, 15 runs: from 10 s (28 atoms, 12 k-points, cell with vacuum) to 99 s (42 atoms, 85 k-points, cell with vacuum) on 16 vCPUs, summing to 10 min.", "r²SCAN single point, 5 runs: from 13 s (7 atoms, 275 k-points) to 33 s (28 atoms, 12 k-points, cell with vacuum) on 4 vCPUs (AMD EPYC), summing to 1.7 min.", "r²SCAN relaxation in a fixed cell, 10 runs (cell with vacuum): from 11 s (14 atoms, 28 k-points, 4 steps) to 96 s (42 atoms, 44 k-points, 6 steps) on 16 vCPUs, summing to 6.8 min.", "HSE06 single point with band energies (7 atoms, 135 k-points, bands at 5 k-points): 19 s on 16 vCPUs (AMD EPYC).", "HSE06 single point (7 atoms, 135 k-points): 35 s on 16 vCPUs (AMD EPYC).", "HSE06 single point with band energies, 3 runs (7 atoms, 135 k-points): from 25 s (bands at 15 k-points) to 29 s (bands at 14 k-points) on 16 vCPUs (AMD EPYC), summing to 82 s.", "r²SCAN single point with band energies (7 atoms, 135 k-points, bands at 1 k-point): 9 s on 4 vCPUs (AMD EPYC).", "HSE06 single point, 3 runs (cell with vacuum): from 30 s (14 atoms, 24 k-points) to 75 s (28 atoms, 12 k-points) on 16 vCPUs (AMD EPYC), summing to 2.8 min.", "Together these used 8.1 vCPU-hours.", "These runs were for 4 cuts of its faces together."]}}